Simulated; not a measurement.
{"fragment": "Al(CH3CH(CH2)CH3)2Cl", "formula": "AlC8H18Cl", "abbreviations": {"CH3CH(CH2)CH3": "isobutyl, C4H9"}, "face": "RuAl(100)", "about": "Part of a network of reactions for the thermal atomic layer deposition of RuAl on itself. The slab was cut from the crystal at rev-vdW-DF2's lattice (a = 2.993 Å), and is 8.8 Å thick, with its lowest 57% of atoms held and Al outermost. In rev-vdW-DF2 it had the lowest surface energy of 8 endings of 5 low-index faces that aren't polar, each in its smallest cell, at chemical potentials midway between those of the film's equilibria with its two neighbouring solids. In rev-vdW-DF2's tests of this slab with Cl, CO and an adatom, a finer k-mesh than the energies' moved an energy of adsorption by up to 0.02 eV (0.9%), a wider cell (where the site was the same) by 0.02 eV (0.9%), and more held layers by 0.02 eV (1.2%), where the percentages are of those energies' mean size.", "method": "Plane-wave PAW DFT. rev-vdW-DF2 made the structures and vibrations, from starts that learned potentials proposed, and r²SCAN+rVV10, optB88-vdW and RPBE are single points on those structures. optB88-vdW is close kin to rev-vdW-DF2, so their agreement shows little, and RPBE has no dispersion, so it binds large fragments too weakly. A star marks what is adsorbed. Each fragment is alone in its cell on a clean face, where a film that grows is crowded and rough. Energies are electronic, with no zero-point energy unless they say so. The slab is Al72Ru54, with its lowest 72 atoms held, in a cell of 1.61 nm² by 27.5 Å, with a dipole correction. Its k-mesh is 2×2 shifted for structures and 3×3 for energies, which are extrapolated from a Gaussian smearing of 0.2 eV. Each energy had a search for lower electronic states. rev-vdW-DF2's also tested for a magnet, and the other methods have spin only where it found one. Free molecules and solids were relaxed in rev-vdW-DF2 too, in cells and meshes of their own, and each method has one cutoff for them and the slab. Atoms count as bonded within 1.22 times the sum of their covalent radii plus 0.1 Å, and hollows of different stacking aren't told apart. Wavenumbers are with the slab held still, so by the reduced mass the stretch of a bond to one of its atoms is too low, by up to about half where that atom is much the lighter.", "search": "The learned potential PET-MAD relaxed 112 starts, which were made by docking it at random sites. It then tried 96 changes to the lowest. Another learned potential relaxed 144 more starts. DFT relaxed 4 of the proposed structures.", "known_errors": ["Against 9 binding energies of H, O and small molecules on Ru, Rh and Ir, derived from measurements, the mean absolute error was 0.33 eV (29% of the mean size) in rev-vdW-DF2, 0.49 (43%) in r²SCAN+rVV10, 0.33 (29%) in optB88-vdW and 0.29 (25%) in RPBE. In rev-vdW-DF2, all of them were too strong. RPBE's error is mostly that of NH₃ and two alkanes, which it binds too weakly or not at all. In rev-vdW-DF2, 7 differences between them of over 0.2 eV (0.61 on average) were 25% off, and 100% had the right sign. So rev-vdW-DF2 missed our pass mark (0.2 eV and 25%, with differences under 50% off and 85% right in sign). Trends between faces are barely tested. No measured case had a halogen, a precursor or a large ligand, or was on Mo or a compound.", "In all 26 whole reactions that were checked against tabulated enthalpies (of metal halides, carbonyls and RuO₄), all four methods put the way from the gaseous precursor to the film too far uphill, by a mean 1.6 to 1.9 eV a molecule (47% to 57% of the mean size). Their spread doesn't show this error, and how it's shared among the steps is unknown.", "A random 75 early fragments were searched again, about three times as hard and from another seed. In rev-vdW-DF2 that found a state over 0.1 eV lower (3% of a mean formation energy) in 6 of them, by at most 0.8 eV. The larger ones among them had had about 50 to 65 starts on PET-MAD, where later ones have 112."], "adsorption_energy_eV": {"reaction": "Al(CH3CH(CH2)CH3)2Cl(g) → Al(CH3CH(CH2)CH3)2Cl*", "rev-vdW-DF2": -2.04, "r²SCAN+rVV10": -2.17, "optB88-vdW": -2.12, "RPBE": -0.46, "range": "1.71 eV, 101% of their mean size (0.13 eV without RPBE)", "signs": "agree"}, "formation_energy_eV": {"reaction": "Al(solid) + 8 CH4(g) + HCl(g) → Al(CH3CH(CH2)CH3)2Cl* + 7.5 H2(g)", "rev-vdW-DF2": 1.97, "r²SCAN+rVV10": 2.45, "optB88-vdW": 1.65, "RPBE": 4.78, "range": "3.13 eV, 115% of their mean size (0.80 eV without RPBE)", "signs": "agree"}, "desorption": {"about": "Whole, by detailed balance with an ideal gas, assuming that every collision sticks with no barrier, on 15 sites a nm². It may react sooner. The adsorbate's atoms vibrate harmonically on a rigid slab, with imaginary modes and those under 50 cm⁻¹ raised to that, which understates the entropy of what is loosely bound.", "°C": [200, 300, 400], "rev-vdW-DF2_zero_point_change_on_adsorbing_eV": -0.03, "free_energy_of_adsorption_at_10_Pa_eV": {"rev-vdW-DF2": [-0.57, -0.26, 0.04], "r²SCAN+rVV10": [-0.69, -0.38, -0.08], "optB88-vdW": [-0.65, -0.34, -0.04]}, "log10_rate_constant_per_s": {"rev-vdW-DF2": [-2.2, 1.5, 4.0], "r²SCAN+rVV10": [-3.6, 0.4, 3.1], "optB88-vdW": [-3.1, 0.7, 3.4], "range": [1.4, 1.1, 0.9]}, "unbound_at_this_structure_or_too_weakly_bound_for_a_rate_in": ["RPBE"]}, "in_rev-vdW-DF2": {"bonded": "Al to 4 Al and 1 Ru; C to 1 Al; Cl to 1 Al", "bonds_to_the_slab_Å": {"Al1–Ru(s)": [2.58], "Al1–Al(s)": [2.58, 2.83, 2.89, 3.07], "C2–Al(s)": [2.29], "Cl28–Al(s)": [2.39]}, "own_bonds_Å": {"Al1–C2": 2.21, "C2–C5": 1.54, "C5–C7": 1.53, "C5–C11": 1.53, "Al1–C15": 2.0, "C15–C18": 1.54, "C18–C20": 1.53, "C18–C24": 1.53, "Al1–Cl28": 2.38}, "bader_charge_e": -0.5, "bader_charges_e": {"Al1": 2.05, "C2": -0.8, "C5": 0.08, "C7": 0.02, "C11": 0.02, "C15": -0.65, "C18": 0.08, "C20": 0.02, "C24": 0.02, "Cl28": -0.89}, "work_function_eV": {"clean": 3.39, "with_it": 3.41}, "d_band_centre_of_the_bonded_atoms_when_clean_eV": -1.23, "largest_move_of_a_slab_atom_Å": 0.48, "wavenumbers_cm-1": "27 37 52 61 69 81 102 104 129 135 159 176 192 204 219 229 244 258 278 290 306 356 372 377 398 434 517 539 597 633 798 807 880 882 929 935 940 942 980 1001 1045 1053 1131 1146 1160 1163 1168 1188 1251 1261 1263 1279 1339 1342 1354 1361 1365 1383 1425 1427 1430 1432 1443 1445 1448 1453 2635 2700 2866 2876 2894 2911 2919 2923 2924 2931 2971 2980 2983 2987 2988 2989 2998 3025", "poses_and_their_eV_above_it_on_the_structures_mesh": [["Al to 4 Al and 1 Ru; C to 1 Al; Cl to 1 Al", 0.0], ["Al to 4 Al and 1 Ru; C to 1 Al; Cl to 1 Al", 0.04], ["Al to 4 Al and 1 Ru; C to 1 Al; Cl to 1 Al", 0.1], ["Al to 4 Al and 1 Ru; C to 1 Al; Cl to 1 Al", 0.12]], "structure_Å": "Al1 0.00 0.00 1.80; C2 0.00 2.10 2.49; H3 -0.90 2.72 2.34; H4 -0.31 1.52 3.39; C5 1.16 3.00 2.97; H6 1.55 3.56 2.09; C7 2.34 2.21 3.54; H8 3.15 2.88 3.84; H9 2.03 1.63 4.43; H10 2.74 1.50 2.80; C11 0.67 4.06 3.96; H12 0.26 3.58 4.87; H13 1.49 4.73 4.26; H14 -0.13 4.67 3.51; C15 1.07 -1.02 3.16; H16 2.14 -0.82 2.95; H17 0.89 -0.59 4.16; C18 0.84 -2.54 3.20; H19 0.56 -2.90 2.17; C20 2.11 -3.31 3.57; H21 1.94 -4.40 3.56; H22 2.44 -3.03 4.58; H23 2.93 -3.09 2.87; C24 -0.32 -2.94 4.11; H25 -0.49 -4.03 4.08; H26 -1.25 -2.44 3.83; H27 -0.09 -2.67 5.16; Cl28 -2.25 -0.25 2.55; Ru(s) -0.02 -0.25 -0.77; Al(s) 0.00 2.03 0.20; Al(s) 2.26 -0.28 0.02; Al(s) -2.29 -0.27 0.16; Al(s) -0.01 -2.51 0.04"}, "run_times": ["a search for a fragment's poses with the learned potential PET-MAD (154 atoms): 1,053 s on 16 vCPUs (AMD EPYC).", "relaxations with a learned potential, and not DFT (154 atoms): 53 s on one shared H100.", "rev-vdW-DF2 relaxation of a slab, 5 runs (126 to 154 atoms): 84 to 946 s each on 16 vCPUs (AMD EPYC, Intel Xeon).", "rev-vdW-DF2 single point on a slab, with a search for lower electronic states, 3 runs (126 to 154 atoms): 52 to 442 s each on 16 vCPUs (AMD EPYC).", "r²SCAN+rVV10 single point on a slab, with a search for lower electronic states, 2 runs (126 to 154 atoms): 210 to 325 s each on 16 vCPUs (AMD EPYC).", "optB88-vdW single point on a slab, with a search for lower electronic states, 2 runs (126 to 154 atoms): 91 to 281 s each on 16 vCPUs (AMD EPYC, Intel Xeon).", "RPBE single point on a slab, with a search for lower electronic states, 2 runs (126 to 154 atoms): 62 to 63 s each on 16 vCPUs (AMD EPYC).", "rev-vdW-DF2 force constants of an adsorbate by finite differences in the DFT code, 5 runs (154 atoms): 875 to 3,345 s each on 16 vCPUs (AMD EPYC, Intel Xeon)."]}